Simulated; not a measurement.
{"formula": "CuInSiSe4", "space_group": "I-4", "property": "phonon spectrum", "method": {"name": "harmonic phonons by finite displacements in r²SCAN+rVV10", "program": "The DFT code for the forces and phonopy 4.13 for the interpolation, with our own scripts for the force constants and sums", "known_error": "In our tests of r²SCAN on insulators without moments, the highest optical frequency at Γ, without any longitudinal shift, was typically 1.3% from the measured one (91 crystals) and the entropy at 298 K 1.2% (62), with nine in ten within about 6 and 4%, but one soft polar mode was 30% too low."}, "notes": ["The force constants are from frozen waves at 4 distinct wavevectors, on a superlattice that is at least 11 Å across.", "The LO–TO splitting is from Born charges and ε∞ found by perturbation theory with r²SCAN.", "The optical frequencies at Γ are without the shift of the longitudinal modes.", "The sums over the modes are given whether or not the crystal survives to each temperature, and leave out anharmonicity and thermal expansion.", "An instability between the calculated wavevectors could be missed, as could a weak one to a uniform strain.", "The Debye temperature is that of a Debye spectrum with the same mean frequency, and can lie far from the usual one, which rests on the sound waves.", "The dispersion's lines are in the reciprocal axes of the conventional cell, and run from Γ up to the wave that doubles the primitive cell. A point with * is interpolated, which is least sure for the lowest branches, and can make a real mode imaginary. At ζ = 0 the longitudinal modes have their shift for that direction.", "Wavevectors q are in the reciprocal axes of the conventional cell.", "The remaining notes are on the crystal's structure and ground state.", "r²SCAN+rVV10 puts Cu's and Ag's filled d levels too high, so such a compound's gap is typically 0.6 to 1.1 eV too narrow, and can close."], "values": {"has_imaginary_modes": false, "highest_frequency_cm-1": 439, "optical_frequencies_at_gamma_cm-1": [64, 64, 78, 100, 100, 137, 148, 173, 174, 174, 179, 215, 215, 219, 227, 364, 418, 418], "highest_longitudinal_frequency_at_gamma_cm-1": 432, "frequencies_at_zone_boundary_cm-1": {"q = (1/2, 0, 1/2)": [42, 55, 58, 65, 74, 82, 90, 95, 140, 147, 155, 172, 174, 189, 210, 217, 225, 228, 368, 427, 432], "q = (1/2, 1/2, 0)": [46, 50, 59, 63, 64, 79, 85, 95, 149, 150, 162, 169, 171, 203, 204, 215, 221, 226, 375, 424, 439], "q = (0, 0, 1)": [55, 55, 64, 64, 64, 86, 89, 89, 123, 139, 172, 172, 175, 203, 205, 217, 217, 228, 386, 432, 432]}, "dispersion_cm-1": {"(ζ, 0, 0)": {"ζ = 0": [0, 0, 0, 64, 66, 78, 100, 102, 137, 148, 173, 174, 175, 179, 215, 219, 225, 227, 364, 418, 432], "ζ = 1/4*": [27, 35, 46, 60, 69, 76, 96, 99, 136, 147, 170, 172, 175, 182, 212, 219, 226, 229, 365, 421, 432], "ζ = 1/2*": [47, 56, 59, 61, 74, 80, 85, 96, 140, 146, 159, 171, 175, 189, 209, 217, 225, 228, 369, 427, 431], "ζ = 3/4*": [56, 59, 60, 65, 70, 79, 83, 95, 133, 144, 164, 172, 175, 198, 207, 216, 222, 227, 379, 431, 432], "ζ = 1": [55, 55, 64, 64, 64, 86, 89, 89, 123, 139, 172, 172, 175, 203, 205, 217, 217, 228, 386, 432, 432]}, "(ζ, ζ, 0)": {"ζ = 0": [0, 0, 0, 64, 66, 78, 100, 102, 137, 148, 173, 174, 175, 179, 215, 219, 225, 227, 364, 418, 432], "ζ = 1/8*": [22, 24, 34, 64, 66, 77, 98, 100, 136, 148, 172, 173, 174, 181, 214, 219, 223, 230, 365, 421, 431], "ζ = 1/4*": [38, 46, 55, 61, 68, 75, 89, 97, 138, 149, 169, 171, 173, 186, 212, 219, 221, 230, 367, 425, 431], "ζ = 3/8*": [45, 54, 59, 61, 66, 80, 81, 95, 144, 150, 166, 170, 171, 194, 209, 218, 221, 227, 372, 424, 436], "ζ = 1/2": [46, 50, 59, 63, 64, 79, 85, 95, 149, 150, 162, 169, 171, 203, 204, 215, 221, 226, 375, 424, 439]}, "(0, 0, ζ)": {"ζ = 0": [0, 0, 0, 64, 64, 82, 100, 100, 137, 148, 174, 174, 179, 182, 215, 215, 219, 232, 386, 418, 418], "ζ = 1/4*": [19, 19, 30, 64, 64, 79, 99, 99, 134, 148, 174, 174, 177, 184, 215, 215, 219, 231, 386, 420, 420], "ζ = 1/2*": [36, 36, 58, 65, 65, 73, 95, 95, 129, 147, 173, 173, 175, 189, 216, 216, 216, 230, 386, 425, 425], "ζ = 3/4*": [50, 50, 65, 65, 67, 78, 91, 91, 125, 142, 173, 173, 175, 196, 211, 217, 217, 228, 386, 430, 430], "ζ = 1": [55, 55, 64, 64, 64, 86, 89, 89, 123, 139, 172, 172, 175, 203, 205, 217, 217, 228, 386, 432, 432]}}, "density_of_states": {"bin_width_cm-1": 25, "percent_of_modes": [0, 6, 18, 14, 0, 8, 14, 6, 14, 5, 0, 0, 0, 0, 4, 1, 1, 8]}, "mean_frequency_cm-1": 173, "mean_frequency_by_element_cm-1": {"Cu": 120, "In": 123, "Si": 360, "Se": 153}, "debye_temperature_of_the_mean_frequency_K": 332, "widest_gap_cm-1": 132, "branch_groups": [{"branches": 8, "range_cm-1": [0, 102], "kinetic_energy_percent": {"Se": 54, "In": 22, "Cu": 19}}, {"branches": 10, "range_cm-1": [123, 232], "kinetic_energy_percent": {"Se": 72, "Cu": 14, "In": 12}}, {"branches": 1, "range_cm-1": [364, 386], "kinetic_energy_percent": {"Si": 82, "Se": 17}}, {"branches": 2, "range_cm-1": [418, 439], "kinetic_energy_percent": {"Si": 84, "Se": 16}}], "zero_point_energy_meV_per_atom": 32.2, "vibrational_free_energy_meV_per_atom": {"50 K": 31, "100 K": 26, "200 K": 5, "298 K": -28, "600 K": -169, "1000 K": -415}, "vibrational_entropy_J_per_K_mol_atoms": {"50 K": 5.4, "100 K": 13.9, "200 K": 27.0, "298 K": 35.9, "600 K": 52.6, "1000 K": 65.2}, "isochoric_heat_capacity_J_per_K_mol_atoms": {"50 K": 8.8, "100 K": 15.9, "200 K": 21.3, "298 K": 23.1, "600 K": 24.4, "1000 K": 24.8}, "isochoric_specific_heat_at_298_K_J_per_g_K": 0.31, "mean_on_site_force_constant_N_per_m": {"Cu": 65, "In": 139, "Si": 237, "Se": 140}, "rms_displacement_along_one_axis_at_298_K_Å": {"Cu": 0.134, "In": 0.111, "Si": 0.102, "Se": 0.109}, "rms_displacement_along_one_axis_at_0_K_Å": {"Cu": 0.054, "In": 0.042, "Si": 0.049, "Se": 0.044}, "rms_displacement_by_axis_at_298_K_Å": {"Cu": {"c": 0.13, "perpendicular to c": 0.136}, "In": {"c": 0.118, "perpendicular to c": 0.108}, "Si": {"c": 0.096, "perpendicular to c": 0.105}, "Se": {"c": 0.114, "perpendicular to c": 0.107}}}, "structure": {"cell": {"a": 5.78, "c": 10.32}, "sites": [["Cu", "2a", 0, 0, 0], ["In", "2b", 0, 0, 0.5], ["Si", "2c", 0, 0.5, 0.25], ["Se", "8g", 0.2279, 0.2422, 0.1402]], "relaxed_in": "r²SCAN+rVV10", "starting_structure": "a calculated one, made by putting other elements into a structure from the Materials Project or the Crystallography Open Database and relaxing it with the learned potential PET-OMat"}, "ground_state": {"method": "r²SCAN+rVV10", "program": "dft", "energy_above_hull_meV_per_atom": 0, "magnetic_order": "none"}, "notes_on_the_results": {"notes": ["The zone's boundary is listed only where a wave doubles the cell. The softest mode there has 53% of its kinetic energy on Se, 29% on In and 13% on Cu."]}, "run_times": {"this_property": ["r²SCAN+rVV10 single point, 13 runs (7 atoms, 128 k-points): 19 to 31 s each on 4 vCPUs (AMD EPYC), summing to 5.0 min.", "r²SCAN+rVV10 single point, 38 runs (14 atoms, 64 k-points): 8 to 17 s each on 16 vCPUs, summing to 9.1 min.", "r²SCAN DFPT permittivity and Born charges with their ground state (7 atoms, 128 k-points, further k-points of its own for the field's response): 33 s on 16 vCPUs (AMD EPYC).", "phonopy, phonon spectrum and thermal properties from given force constants (7 atoms): 2 s on 4 vCPUs (AMD EPYC).", "phonopy, phonon density of states from given force constants (7 atoms): 2 s on 4 vCPUs (AMD EPYC).", "phonopy, phonon dispersion from given force constants (7 atoms): 1 s on 4 vCPUs (AMD EPYC).", "Together these used 2.9 vCPU-hours."]}}